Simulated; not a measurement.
{"formula": "Ba2RhPt4Sb3", "space_group": "P-4m2", "property": "magnetic ordering temperature, exchange couplings and magnons", "method": {"name": "r²SCAN linear response, with a classical Monte Carlo", "program": "The DFT code and UppASD 6.0.2"}, "notes": ["The spins are turned slightly, with all the electrons free to relax, and the energy is mapped on E = −Σ J e·e over pairs of unit vectors, so a positive J favours parallel spins.", "The Curie–Weiss temperature is much rougher than an ordering temperature, and can have the wrong sign where couplings compete.", "A coupling's neighbours are the number of such pairs that an atom of its first site has, on average.", "An element's sites are numbered as they come in the structure.", "The values leave out spin–orbit coupling.", "The remaining notes are on the crystal's structure and ground state.", "The magnetic orders were compared without spin–orbit coupling, which is strong on Rh, and can change which is lowest.", "r²SCAN can give a metal moments that are too large, or that the real one lacks, and can choose the wrong order."], "structure": {"cell": {"a": 4.703, "c": 10.55}, "sites": [["Ba", "2g", 0, 0.5, 0.2456], ["Rh", "1a", 0, 0, 0], ["Pt", "1c", 0.5, 0.5, 0.5], ["Pt", "1d", 0, 0, 0.5], ["Pt", "2g", 0, 0.5, 0.8817], ["Sb", "1b", 0.5, 0.5, 0], ["Sb", "2g", 0, 0.5, 0.6262]], "relaxed_in": "r²SCAN", "starting_structure": "a calculated one from the Alexandria database"}, "values": {"curie_temperature_K": 271, "mean_field_temperature_K": 450, "curie_weiss_temperature_K": 450, "model_keeps_the_order": true, "magnon_bandwidth_meV": 397, "spin_wave_stiffness_meV_Å2": 810, "exchange_stiffness_pJ_per_m": 1.8, "mean_spins_with_what_they_induce_μB": {"Rh": 1.32}, "chief_couplings": [{"pair": "Rh–Rh", "distance_Å": 4.7, "neighbours": 4, "J_meV": 30.4}, {"pair": "Rh–Rh", "distance_Å": 6.65, "neighbours": 4, "J_meV": -4.7}, {"pair": "Rh–Rh", "distance_Å": 9.41, "neighbours": 4, "J_meV": 3.0}, {"pair": "Rh–Rh", "distance_Å": 12.47, "neighbours": 8, "J_meV": 2.2}]}, "ground_state": {"method": "r²SCAN", "program": "dft", "energy_above_hull_meV_per_atom": 95, "magnetic_order": "ferromagnetic"}, "notes_on_the_results": {"notes": ["In this calculation it is a metal. The moment on Pt3 (0.16 μB) counts as induced, and not as a spin. Induced moments are by Hirshfeld's partitioning.", "All of one atom's couplings add up to: Rh +116 meV. The model fades them out between 12 and 24 Å, and each sum is of the faded ones, though the chief couplings are given whole.", "In the model this order is stable against every small turn, so no spiral, canting or other order lies lower.", "The magnons are from linear spin-wave theory without anisotropy. Their stiffness is the geometric mean of three principal values that run from 610 to 930 meV Å². The higher magnons would be broadened by the electrons' spin flips.", "The response is on a k-mesh of 432 points, with a smearing of 0.1 eV.", "A metal's distant couplings converge slowly. In our test on 142 metals of up to 16 atoms, by the force theorem, a k-mesh 1.5 times as fine, with the couplings faded out by 36 Å, changed the mean-field temperature by a median 1%. It changed those stiffnesses and magnon speeds that we would give as values by a median 3%, and one in ten by over 14%, and it reversed the order's stability against small turns in 9 of the metals."]}, "run_times": {"this_property": ["r²SCAN single point (10 atoms, 64 k-points, spin-polarised, light settings): 19 s on 4 vCPUs (Intel Xeon).", "r²SCAN single point with exchange couplings (10 atoms, 432 k-points, spin-polarised): 7.0 min on 8 vCPUs (Intel Xeon).", "UppASD, classical Heisenberg Monte Carlo temperature scan with the model's ground state and spin waves (1 spin and 134 couplings per cell, supercells of some thousands of spins): 2.4 min on 2 vCPUs (AMD EPYC).", "Together these used 62 vCPU-minutes."]}}